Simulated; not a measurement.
{"formula": "Er4NiGa12", "space_group": "Im-3m", "property": "optical response and colour of a metal", "method": {"name": "r²SCAN", "program": "our DFT code", "known_error": "In our tests on 21 metals, its reflectance near 633 nm missed the measured one by 4 percentage points in the median, but by 19 to 28 in copper, TiN and AuAl₂, and in an earlier test by 38 in VN."}, "notes": ["The spectrum is that of independent particles, without local fields or spin–orbit coupling. The free electrons' damping isn't calculated, but taken as 0.1 eV. The transitions between bands are smeared by 0.1 eV, and their lifetimes, which would smooth peaks and dips, are left out.", "A reflectance is a flat surface's at normal incidence, and the colour is that of its mirror reflection in daylight. They and ε are means over polarisations. The film is free-standing and has that mean ε, and the sunlight is AM1.5G. The sphere is far smaller than the wavelength, and a value for a range is a mean over photon energy. The dip is the lowest clear local minimum from 390 to 750 nm, and its place is only rough.", "The 4f electrons of Er are held in the core, so every transition from or to them is missing.", "The lowest plasmon is taken as the first energy at which ε₁ rises through zero with an ε₂ under 2, or under 5 if that zero is sharp. The strongest peak of energy loss can lie far higher. Over 8 eV ε₁ often grazes zero, so the plasmon can be many eV wide, and another zero could have counted. Its energy hasn't been tested against measurement.", "The remaining notes are on the crystal's structure and ground state.", "Er is calculated as trivalent, with its 4f electrons held in the core, so their moment and levels are left out. Its PAW file is pslibrary's, regenerated with an added f projector that was set by agreement with VASP."], "structure": {"cell": {"a": 8.453}, "sites": [["Er", "8c", 0.25, 0.25, 0.25], ["Ni", "2a", 0, 0, 0], ["Ga", "12d", 0.25, 0, 0.5], ["Ga", "12e", 0.2877, 0, 0]], "relaxed_in": "r²SCAN", "starting_structure": "a calculated one from the Materials Project"}, "values": {"unscreened_plasma_energy_of_free_electrons_eV": 3.49, "lowest_plasmon_eV": 14.64, "interband_onset_eV": null, "reflectance_percent": {"450 nm": 65, "550 nm": 66, "633 nm": 64, "650 nm": 64}, "permittivity_at_633_nm": {"ε1": -5.3, "ε2": 33}, "dip_in_reflectance": {"wavelength_nm": 700, "reflectance_percent": 63}, "interband_ε2": {"0.5 eV": 132, "0.75 eV": 72, "1 eV": 60, "1.25 eV": 52, "1.5 eV": 38, "2 eV": 33, "3 eV": 19, "5 eV": 7.3}, "plasmonic_quality_−ε1/ε2_at_633_nm": 0.16, "colour_CIELAB": {"L*": 85, "a*": -1, "b*": 0, "C*": 2}, "sunlight_absorbed_by_an_opaque_piece_percent": 32, "daylight_through_a_10_nm_film_percent": 13, "absorption_of_a_small_sphere_in_water_um2_per_um3": {"400 to 700 nm": 10, "700 to 1350 nm": 3.4}, "mean_interband_ε2_from_800_to_2500_nm": 65}, "ground_state": {"method": "r²SCAN", "program": "our DFT code", "energy_above_hull_meV_per_atom": 3, "magnetic_order_without_4f_moments": "none"}, "notes_on_the_results": {"notes": ["With the transitions between bands, the lowest plasmon lies at 14.64 eV, where the mean ε₁ rises through zero and ε₂, with the free electrons' part, is 0.16.", "The mean ε₂ of the transitions between bands is already over 1 at 0.3 eV, the lowest energy that is looked at, so no onset is given. A clear window, in which it stays under 1 just above the plasmon, is looked for only where the plasmon lies under 5 eV.", "The absorption of a small sphere of it in water has no strong, clear peak between 0.5 and 5 eV, but rises to 73 μm² per μm³ by 5 eV. The sphere's plasmon needs ε₁ near −3.5 and a small ε₂."]}, "run_times": {"this_property": ["Our DFT code, r²SCAN single point with independent-particle optics (17 atoms, 6×6×6 k-mesh, 114 empty bands, k·p interpolation between the k-points): 22 min on 4 vCPUs (AMD EPYC)."]}}